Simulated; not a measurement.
{"formula": "K2GeSe3", "space_group": "P-1", "property": "point defect", "of": {"defect": "interstitial K"}, "method": {"name": "HSE06 supercell at one k-point, with the atoms held where r²SCAN+rVV10 left them after a search in PBEsol, and corrected for its size", "program": "VASP 6.6.1, with our DFT code for the band gap and the permittivities, and pydefect 0.10.1 for the correction", "known_error": "This sort of defect wasn't checked systematically, but donors' levels deeper than 0.1 eV were 0.3 eV from measured ones on average, and anion vacancies' 0.5 eV."}, "notes": ["Charges from +1 to −1 were calculated, in a supercell of 48 atoms whose images lie 11.6 Å apart. There, at one mean-value k-point, away from Γ, VASP relaxed seven defect structures with PBEsol, and then, with r²SCAN+rVV10, the best at each charge that the defect held. A relaxation stops, often at its first step in the second functional, once it is predicted to gain under 4 meV more in the first or 8 meV in the second, and that gain is counted. One that runs out of steps may have up to 50 meV left. The size correction (after Kumagai and Oba) uses a static permittivity of 6.7 to 8.1 by axis.", "Only its likeliest places were calculated, so a lower one may have been missed. Only the nearest neighbours are listed, so longer bonds may be left out.", "The remaining notes are on the crystal's structure and ground state.", "The gap in r²SCAN+rVV10 is typically 20 to 30% too narrow, by our tests."], "caution": "Some of these results are doubtful; see the notes after them.", "values": {"host_band_gap_eV": 2.67, "stable_charges": [1, 0], "further_charges_may_be_stable": true, "transition_levels": [{"charges": "+1/0", "above_valence_band_eV": null, "below_conduction_band_eV": null}]}, "structure": {"cell": {"a": 6.811, "b": 7.371, "c": 8.497, "alpha": 74.47, "beta": 72.64, "gamma": 66.77}, "sites": [["K", "2i", 0.1004, 0.2023, 0.1176], ["K", "2i", 0.3563, 0.5368, 0.3146], ["Ge", "2i", 0.3594, 0.0596, 0.6872], ["Se", "2i", 0.1564, 0.3874, 0.716], ["Se", "2i", 0.2761, 0.9552, 0.4705], ["Se", "2i", 0.3708, 0.8132, 0.921]], "relaxed_in": "r²SCAN+rVV10", "starting_structure": "a calculated one from the Materials Project"}, "ground_state": {"method": "r²SCAN+rVV10", "program": "our DFT code", "energy_above_hull_meV_per_atom": 0, "magnetic_order": "none"}, "notes_on_the_results": {"notes": ["VASP then ran HSE06 on four of the defect's structures and on the perfect cell, with the atoms held. Those are the states that were stable in r²SCAN or might become so, and the hybrid hasn't tested any other charge. The valence-band top is the perfect cell's highest level, moved by r²SCAN's step from its k-point to the true top, and the gap of 2.7 eV is HSE06's by our DFT code.", "The study in r²SCAN has these doubts. At a charge of 0 the electron is loosely trapped. In our tests such ones came out up to 1.1 eV deeper than in HSE06, so that charge's energy and levels aren't settled. A charge more negative than 0 would be unusual for this defect, and isn't counted. That charge may be the lowest in mid-gap, so the energy there isn't settled. Whether a charge more negative than 0 is stable isn't known, since that turns on an energy that this method can't give. The hybrid ran only on its structures, so a level beside a charge of −1 isn't settled here either.", "As the Fermi level rises through the gap, the defect's charge seems to go from +1 to 0, then −1. (+1/0) isn't settled: at a charge of 0, the study in r²SCAN, with self-interaction taken out, traps its electron, and the hybrid binds it less than that study does, and by under 0.6 eV if at all, on a structure from that study. Whatever that state's energy, the charges +1 and −1 cross 2.27 eV above the valence-band top and 0.40 eV below the conduction-band bottom, so the donor level is at least that deep. (0/−1) isn't settled: at a charge of 0, the study in r²SCAN, with self-interaction taken out, traps its electron, and the hybrid binds it less than that study does, and by under 0.6 eV if at all, on a structure from that study. The charge of −1 may not be stable at all, since the state at a charge of 0 may lie lower.", "Counting from the valence-band top, the study from r²SCAN+rVV10's energies, in the same gap, has (+1/0) at 1.80 eV; (0/−1) unsettled at 2.40 eV. That study's energy at a charge of 0 isn't plain r²SCAN's, whose self-interaction tends to spread a carrier. The trapped electron's energy is taken from its orbital, as calculated in the same structure without that carrier. Not all of that study's levels are settled.", "At a charge of +1, it has 4 Se at 2.99 to 3.12 Å and 4 K at 3.08 to 3.53 Å, and one K atom has moved 0.7 Å away from it. At a charge of −1, it has 2 Ge at 2.93 to 3.32 Å, 5 Se at 2.94 to 3.56 Å and 3 K at 3.10 to 3.51 Å, and one Se atom has moved 1.1 Å away from it.", "With self-interaction taken out, the study in r²SCAN traps an electron 0.87 eV from the conduction-band bottom, at a charge of 0. Methods can differ by half an eV or more on such a carrier, even on one structure.", "At a charge of −1 the defect has more electrons than its kind usually holds. The extra electrons may be trapped on the host's atoms beside it, and no run shows whether they would be lower if trapped far away.", "These further numbers aren't settled. A state at a charge of 0 isn't counted, since a carrier is bound less than in r²SCAN with its self-interaction taken out. If it is counted, then by HSE06's own states, at +1, 0 and −1, (+1/0) lies 0.40 eV below the conduction-band bottom, and (0/−1) lies 0.39 eV below the conduction-band bottom.", "HSE06 often makes so wide a gap too narrow, by a few tenths of an eV or, in the widest, by over 2 eV, so levels may lie further from one edge or both than is given, and one just inside the true gap may be missed."]}, "run_times": {"this_property": ["Our DFT code, r²SCAN single point, 2 runs (12 atoms): 11 s (36 k-points) and 33 s (120 k-points) on 4 vCPUs (Intel Xeon 6975P-C).", "Our DFT code, r²SCAN single point with band energies, 2 runs (12 atoms): 13 s (60 k-points, bands at 4 k-points) and 25 s (36 k-points, bands at 106 k-points) on 4 vCPUs.", "Our DFT code, r²SCAN single point with band energies, 2 runs (12 atoms, 36 k-points): 9 s (bands at 45 k-points) and 24 s (bands at 53 k-points) on 16 vCPUs (AMD EPYC).", "Our DFT code, HSE06 single point with band energies (12 atoms, 36 k-points, bands at 3 k-points): 1.9 min on 32 vCPUs (AMD EPYC).", "Our DFT code, r²SCAN DFPT Γ-point phonons, permittivity and Born charges with their ground state (12 atoms, 48 k-points, further k-points of its own for the field's response): 46 s on 16 vCPUs (AMD EPYC).", "pydefect, finite-size charge corrections, 17 runs: 2 to 3 s each on 4 vCPUs (AMD EPYC), summing to 39 s.", "Its runs, timed or not, include those on the perfect crystal, and the semilocal search for the defect's structures."]}}